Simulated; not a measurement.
{"material": "amorphous SiO₂/largely crystalline HfO₂ with an oxide layer of 75% Ge and 25% Sr", "family": "dipole layers between amorphous silica and largely crystalline hafnia", "design": {"dopant": "Ge", "codopant": "Sr", "share": 25}, "added_cations_1e14_per_cm2": {"Ge": 5.44, "Sr": 1.81}, "method": "Learned potentials made this structure. NEP89 quenched the two films, and PET-MAD relaxed them, and then, with every mass set to 25 u, melted the middle of the stack at 5000 K, held it at 3200 K for 4.5 ps, cooled it to 1400 K in 9 ps and then to 100 K, and relaxed it. r²SCAN at 500 eV (PAW, Γ point, dipole correction) then relaxed it for up to 12 steps, towards 0.12 eV/Å. Atoms tagged 0 stayed where the potentials put them, and those tagged 2 moved as one body. The undoped stacks' and crystalline oxides' values were calculated beforehand in the DFT code, with the same PAW files. A threshold shift is the vacuum step of a blank, which is the same stack with a layer of HfO₂, less this stack's.", "check_against_measurements": "This method missed its check: for six elements, differences between mean shifts were 0.32 V off, where 0.25 was allowed and predicting no change gives 0.44. That supports a large change's direction, and not its size. The other quantities are unchecked. No measured shift was compared for Ge. Measured with Sr alone, in other stacks: the most negative of five caps of unknown dose (Kirsch et al., Applied Physics Letters, 2008), whose shifts were 0.25 to 0.6 V in size (Sivasubramani et al., VLSI Symposium 2007).", "limits": "There is no silicon channel, gate metal or fixed charge, and the layer was put at the interface by hand. The potentials have no explicit long-range electrostatics. PET-MAD's energies favour large dipoles more than r²SCAN's do, so it probably exaggerates differences between layers. The slab's free faces can set its gap. The melt's height is fixed by an assumed volume for each oxide, which the added thickness mostly repeats.", "note": "This is one small glass. Its step scatters from glass to glass by 0.6 to 1.2 V, depending on the layer, so only the mean of many is a prediction. A state's shares are as the DFT code divides it among the atoms, and another division would give other shares.", "zero_of_the_shifts": "The blank only adds HfO₂ to HfO₂, which should shift nothing, yet its vacuum step lies 0.26 ± 0.05 V from that of the stack with no layer, for an unknown cause. So the zero of these shifts is unsure by about that much, and those from the blank were mostly more negative than the measured ones.", "threshold_shift_of_all_cells_V": {"mean": -0.5, "standard_error": 0.07, "cells": 128, "mean_from_the_stack_with_no_layer": -0.235}, "r2SCAN": {"vacuum_step_hafnia_less_silica_eV": -1.811, "slab_gap_eV": 3.62, "highest_filled_state_shares": {"O": 0.93, "Si": 0.0, "Hf": 0.07, "Sr": 0.0, "Ge": 0.0}, "lowest_empty_state_shares": {"O": 0.59, "Si": 0.02, "Hf": 0.15, "Sr": 0.02, "Ge": 0.22}, "threshold_shift_V": 0.721, "largest_force_left_eV_per_angstrom": 0.095, "dopants": {"Ge": {"effective_coordination_number": 3.92, "oxygen_bond_angstrom": 1.757, "share_of_its_oxygens_on_Si": 0.33, "share_of_its_oxygens_on_Hf": 0.52}, "Sr": {"effective_coordination_number": 5.15, "oxygen_bond_angstrom": 2.502, "share_of_its_oxygens_on_Si": 0.2, "share_of_its_oxygens_on_Hf": 0.8}}, "Si_O_Si_bridges": 42, "oxygens_on_one_Si": 12, "O_O_bonds": 0}, "structure_from_the_learned_potentials": {"cell_angstrom": [10.5, 10.5, 29.0], "elements": "O O O Si O O Si Si O O O O O O Si O O Si Si O O O Si O O Si Si Si Si O O O Si Si O O O O O O O O O Si O Si O O O O O O Si Si Si O Si O Si O Si O O Si O Si Si O O O O O O O Hf Hf O O O Hf O O O Hf O Hf Hf O O O O Hf O Hf O O Hf O Hf O Hf O O Hf O Hf O O O O O O Hf O O O O Hf Hf Hf O O O O O Hf O Hf O O O Hf Hf Hf O O Hf O Hf O O O O O Sr O Ge O Ge O Ge Ge O O O O O Ge O O O O Sr Ge O O", "tags": "0101010001001100011110011111000000101000011100110011001110000000111100112121111221111222211111112111122221221222211122112221111212112112212211211111111111111111111111", "positions_angstrom": [[1.491, 1.993, 8.692], [10.181, 4.792, 9.644], [9.067, 2.102, 5.186], [2.75, 7.059, 13.956], [9.126, 8.83, 7.344], [2.86, 7.534, 10.227], [10.117, 4.784, 8.068], [3.852, 3.66, 6.355], [1.049, 8.034, 7.41], [5.449, 8.346, 9.957], [8.272, 7.332, 5.343], [5.706, 0.946, 7.913], [7.1, 2.073, 9.711], [0.314, 10.105, 9.028], [5.2, 6.271, 6.969], [8.322, 10.027, 5.148], [3.523, 3.583, 7.915], [0.512, 1.108, 9.625], [5.572, 3.595, 13.457], [2.449, 3.991, 10.345], [8.092, 8.418, 11.298], [2.605, 4.09, 5.442], [10.39, 8.672, 8.346], [1.172, 1.171, 11.14], [9.406, 6.278, 11.671], [8.339, 2.313, 10.704], [6.735, 9.115, 10.606], [9.687, 4.768, 11.181], [1.323, 4.971, 5.817], [8.034, 4.657, 5.54], [4.728, 7.453, 5.964], [4.507, 6.543, 8.417], [7.152, 0.854, 8.664], [3.943, 8.838, 6.259], [2.852, 9.819, 10.88], [4.949, 4.838, 6.265], [8.343, 3.847, 11.18], [9.481, 3.463, 7.364], [6.614, 1.457, 5.467], [8.233, 0.871, 7.445], [0.058, 4.29, 5.078], [7.413, 9.977, 9.43], [5.944, 0.637, 17.027], [4.057, 7.918, 9.142], [1.112, 4.947, 7.445], [1.286, 8.006, 5.798], [9.613, 1.859, 9.834], [3.586, 1.74, 10.175], [4.82, 10.1, 5.833], [6.773, 6.34, 7.23], [0.194, 4.048, 12.172], [9.883, 7.663, 9.474], [9.26, 3.594, 5.746], [5.319, 1.043, 6.323], [2.799, 2.892, 9.225], [1.637, 6.926, 15.181], [2.79, 0.859, 11.296], [9.29, 6.03, 7.428], [9.034, 8.709, 5.719], [0.013, 8.662, 5.07], [8.076, 6.075, 6.347], [2.578, 8.879, 5.409], [1.52, 6.485, 5.32], [8.101, 0.973, 5.822], [0.193, 1.904, 17.629], [2.186, 8.449, 11.435], [9.598, 7.748, 11.047], [0.528, 8.398, 11.581], [3.565, 8.89, 7.838], [4.25, 2.17, 5.926], [2.722, 8.365, 12.983], [6.059, 10.049, 11.752], [6.951, 5.46, 23.224], [5.668, 6.566, 19.168], [4.239, 5.698, 23.324], [2.325, 8.859, 19.347], [0.284, 6.261, 17.439], [10.179, 3.888, 19.175], [9.351, 8.551, 16.535], [4.356, 1.795, 23.363], [8.263, 0.346, 23.366], [9.166, 0.201, 18.451], [4.838, 4.064, 18.823], [9.499, 9.189, 19.697], [5.793, 2.888, 14.89], [7.021, 7.388, 22.538], [1.457, 3.654, 21.755], [5.318, 7.41, 23.757], [0.037, 3.578, 23.343], [7.518, 4.214, 20.098], [7.573, 2.81, 17.812], [9.43, 5.802, 19.682], [8.787, 0.662, 15.707], [10.459, 0.016, 16.721], [8.415, 1.507, 20.942], [4.17, 6.975, 14.8], [9.614, 9.168, 23.159], [2.178, 4.39, 16.916], [3.959, 5.63, 19.618], [6.709, 0.482, 14.248], [7.122, 1.804, 15.932], [8.08, 8.146, 23.93], [8.366, 6.271, 21.393], [9.229, 5.197, 22.918], [5.746, 2.044, 21.93], [9.021, 2.184, 19.051], [2.77, 2.204, 22.282], [4.95, 5.485, 21.509], [2.645, 7.047, 20.318], [2.385, 5.11, 22.761], [3.034, 0.087, 23.523], [8.538, 9.101, 21.449], [6.441, 3.966, 21.776], [0.972, 0.523, 14.965], [3.272, 9.596, 21.174], [4.147, 9.3, 18.617], [10.312, 6.857, 23.404], [4.229, 9.024, 22.993], [6.154, 8.658, 18.99], [1.676, 3.087, 18.329], [4.686, 3.745, 23.838], [5.547, 0.105, 23.484], [8.074, 3.385, 22.822], [8.404, 3.455, 15.204], [1.676, 2.929, 13.897], [6.605, 4.669, 18.217], [2.345, 4.197, 19.972], [9.441, 1.89, 22.7], [6.318, 5.134, 16.338], [0.262, 0.44, 23.311], [0.919, 10.156, 20.033], [4.016, 0.455, 17.213], [6.883, 0.205, 21.858], [2.279, 4.121, 12.337], [3.249, 6.852, 17.539], [2.932, 7.438, 23.219], [1.743, 0.308, 21.79], [2.909, 1.592, 18.482], [1.349, 6.915, 22.012], [5.854, 8.859, 21.59], [0.43, 1.983, 21.183], [0.119, 5.236, 21.374], [0.891, 8.884, 22.126], [0.108, 7.449, 19.93], [9.894, 2.201, 13.806], [4.11, 4.052, 13.073], [6.634, 0.947, 12.615], [2.282, 5.965, 12.891], [4.3, 7.874, 16.35], [5.949, 2.494, 12.284], [2.398, 1.423, 14.399], [1.851, 6.066, 16.679], [5.945, 8.124, 16.91], [6.623, 4.888, 13.488], [8.072, 7.98, 19.05], [6.698, 10.339, 19.823], [1.307, 9.323, 17.672], [9.262, 6.831, 16.705], [3.628, 9.399, 15.949], [3.454, 1.605, 15.714], [8.408, 5.787, 17.886], [3.216, 1.028, 12.848], [7.42, 8.921, 15.115], [7.452, 4.905, 15.036], [8.306, 1.304, 12.006], [8.512, 6.38, 15.156]]}, "structure_after_r2SCAN": {"cell_angstrom": [10.5, 10.5, 29.0], "elements": "O O O Si O O Si Si O O O O O O Si O O Si Si O O O Si O O Si Si Si Si O O O Si Si O O O O O O O O O Si O Si O O O O O O Si Si Si O Si O Si O Si O O Si O Si Si O O O O O O O Hf Hf O O O Hf O O O Hf O Hf Hf O O O O Hf O Hf O O Hf O Hf O Hf O O Hf O Hf O O O O O O Hf O O O O Hf Hf Hf O O O O O Hf O Hf O O O Hf Hf Hf O O Hf O Hf O O O O O Sr O Ge O Ge O Ge Ge O O O O O Ge O O O O Sr Ge O O", "tags": "0101010001001100011110011111000000101000011100110011001110000000111100112121111221111222211111112111122221221222211122112221111212112112212211211111111111111111111111", "positions_angstrom": [[1.491, 1.993, 8.692], [10.181, 4.795, 9.644], [9.067, 2.102, 5.186], [2.891, 7.194, 13.859], [9.126, 8.83, 7.344], [2.848, 7.518, 10.206], [10.117, 4.784, 8.068], [3.852, 3.66, 6.355], [1.049, 8.034, 7.41], [5.441, 8.343, 9.957], [8.272, 7.332, 5.343], [5.706, 0.946, 7.913], [7.137, 2.092, 9.693], [0.33, 10.094, 9.038], [5.2, 6.271, 6.969], [8.322, 10.027, 5.148], [3.523, 3.583, 7.915], [0.54, 1.092, 9.636], [5.718, 3.667, 13.381], [2.505, 3.99, 10.324], [8.085, 8.443, 11.326], [2.605, 4.09, 5.442], [10.39, 8.672, 8.346], [1.227, 1.18, 11.147], [9.373, 6.286, 11.658], [8.364, 2.282, 10.712], [6.72, 9.119, 10.603], [9.742, 4.784, 11.196], [1.323, 4.971, 5.817], [8.034, 4.657, 5.54], [4.728, 7.453, 5.964], [4.507, 6.543, 8.417], [7.152, 0.854, 8.664], [3.943, 8.838, 6.259], [2.827, 9.82, 10.748], [4.949, 4.838, 6.265], [8.456, 3.786, 11.263], [9.481, 3.463, 7.364], [6.614, 1.457, 5.467], [8.233, 0.871, 7.445], [0.058, 4.29, 5.078], [7.408, 9.979, 9.433], [6.159, 0.785, 16.985], [4.051, 7.917, 9.136], [1.112, 4.947, 7.445], [1.286, 8.006, 5.798], [9.644, 1.833, 9.855], [3.627, 1.73, 10.108], [4.82, 10.1, 5.833], [6.773, 6.34, 7.23], [0.33, 4.172, 12.169], [9.861, 7.669, 9.471], [9.26, 3.594, 5.746], [5.319, 1.043, 6.323], [2.811, 2.882, 9.206], [1.799, 7.024, 15.086], [2.853, 0.842, 11.231], [9.29, 6.03, 7.428], [9.034, 8.709, 5.719], [0.013, 8.662, 5.07], [8.076, 6.075, 6.347], [2.578, 8.879, 5.409], [1.52, 6.485, 5.32], [8.101, 0.973, 5.822], [0.433, 1.981, 17.434], [2.178, 8.469, 11.382], [9.585, 7.755, 11.042], [0.519, 8.403, 11.574], [3.565, 8.89, 7.838], [4.25, 2.17, 5.926], [2.747, 8.508, 12.917], [6.032, 10.064, 11.73], [7.267, 5.572, 23.048], [5.933, 6.729, 18.981], [4.555, 5.81, 23.148], [2.578, 8.949, 19.192], [0.506, 6.368, 17.339], [10.466, 3.967, 18.989], [9.578, 8.617, 16.242], [4.671, 1.907, 23.188], [8.579, 0.458, 23.19], [9.393, 0.3, 18.262], [5.129, 4.178, 18.686], [9.813, 9.303, 19.515], [6.006, 2.957, 14.8], [7.336, 7.5, 22.362], [1.773, 3.766, 21.579], [5.633, 7.522, 23.581], [0.353, 3.69, 23.168], [7.828, 4.307, 19.918], [7.844, 2.912, 17.623], [9.762, 5.88, 19.507], [8.982, 0.686, 15.47], [10.642, 0.058, 16.54], [8.738, 1.6, 20.766], [4.337, 7.148, 14.649], [9.929, 9.28, 22.984], [2.406, 4.495, 16.744], [4.262, 5.754, 19.453], [6.719, 0.466, 14.227], [7.346, 1.839, 15.794], [8.395, 8.258, 23.755], [8.682, 6.383, 21.217], [9.545, 5.309, 22.742], [6.062, 2.156, 21.755], [9.278, 2.27, 18.859], [3.085, 2.316, 22.106], [5.265, 5.597, 21.334], [2.934, 7.155, 20.154], [2.701, 5.222, 22.585], [3.35, 0.199, 23.348], [8.854, 9.213, 21.273], [6.757, 4.078, 21.6], [1.194, 0.537, 14.829], [3.572, 9.694, 20.996], [4.377, 9.412, 18.429], [10.628, 6.969, 23.228], [4.544, 9.136, 22.818], [6.432, 8.828, 18.78], [1.897, 3.188, 18.155], [5.002, 3.857, 23.663], [5.863, 0.217, 23.308], [8.39, 3.497, 22.646], [8.622, 3.466, 14.998], [1.861, 2.93, 13.753], [6.888, 4.757, 18.053], [2.61, 4.322, 19.775], [9.756, 2.002, 22.525], [6.587, 5.216, 16.182], [0.577, 0.552, 23.135], [1.203, 10.289, 19.877], [4.242, 0.603, 17.098], [7.199, 0.317, 21.682], [2.417, 4.224, 12.293], [3.487, 6.974, 17.392], [3.248, 7.55, 23.044], [2.058, 0.42, 21.614], [3.133, 1.701, 18.366], [1.665, 7.027, 21.836], [6.17, 8.971, 21.415], [0.747, 2.104, 21.014], [0.425, 5.333, 21.196], [1.207, 8.996, 21.951], [0.389, 7.548, 19.791], [10.097, 2.173, 13.609], [4.253, 4.138, 13.025], [6.622, 0.952, 12.602], [2.464, 6.093, 12.785], [4.501, 8.048, 16.192], [6.014, 2.517, 12.223], [2.609, 1.447, 14.287], [2.08, 6.176, 16.575], [6.17, 8.283, 16.672], [6.788, 4.941, 13.361], [8.35, 8.198, 18.785], [6.936, 10.495, 19.661], [1.393, 9.34, 17.586], [9.493, 6.917, 16.542], [3.753, 9.552, 15.843], [3.658, 1.732, 15.586], [8.65, 5.909, 17.757], [3.388, 0.978, 12.746], [7.676, 8.877, 14.776], [7.694, 4.932, 14.869], [8.305, 1.235, 11.983], [8.787, 6.382, 14.992]]}, "run_times": ["melt and quench of 2 cells with the learned potential PET-MAD, 64 runs (166 atoms): 2,012 to 7,295 s each on 4 vCPUs (AMD EPYC, Intel Xeon).", "r²SCAN relaxation, 128 runs (166 atoms): 103 to 1,021 s each on 16 vCPUs (AMD EPYC, Intel Xeon).", "HSE06 single point, 4 runs (166 atoms): 735 to 802 s each on 16 vCPUs (AMD EPYC, Intel Xeon)."]}